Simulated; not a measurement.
{"formula": "HfTiRh2", "space_group": "P4/mmm", "property": "magnetic moments under pressure", "method": {"name": "r²SCAN, from cells of slightly less and more volume with the shape and atoms relaxed, at 0 K", "program": "dft", "known_error": "In our tests of r²SCAN on three strongly magnetic metals, the net moment's fall with pressure was within 12% of the measured one in two of them, but three times too small in YFe₂, and in 29 crystals whose d ln m/d ln V was 1 or more, another meta-GGA found no magnetic order in half, and typically differed by a factor of two in the rest."}, "notes": ["The values leave out spin–orbit coupling."], "caution": "The crystal's structure or ground state is in some doubt; see the notes after the results.", "structure": {"cell": {"a": 4.307, "c": 3.447}, "sites": [["Hf", "1a", 0, 0, 0], ["Ti", "1c", 0.5, 0.5, 0], ["Rh", "2e", 0, 0.5, 0.5]], "relaxed_in": "r²SCAN", "starting_structure": "a calculated one from the Alexandria database"}, "values": {"log_moment_slope_with_log_volume": 20.4, "hydrostatic_bulk_modulus_GPa": 193}, "ground_state": {"method": "r²SCAN", "program": "dft", "energy_above_hull_meV_per_atom": 82, "magnetic_order": "ferromagnetic", "kind_of_order_is_decided_in_this_method": false}, "notes_on_the_results": {"notes": ["With 2% less and more volume (steps of 0.02 in ln V), and the shape and atoms relaxed, in the same magnetic order, the pressure changes by +4.03 and −3.70 GPa, which is a bulk modulus of 193 GPa. Each 1% of volume changes a by 0.41% and c by 0.18%.", "The integral of the spin density's size, which is 0.06 μB per atom, changes by −48.74% when squeezed and by +32.80% when stretched, so d ln m/d ln V is 20.39. The net moment changes by −0.118 and +0.079 μB per formula unit.", "The remaining notes are on the crystal's structure and ground state.", "The magnetic order is undecided, since the lowest states are too close to rank with confidence. DFT often gives a metal weak moments that the real one lacks, so this one's may not be real."]}, "run_times": {"this_property": ["r²SCAN relaxation in a fixed cell, 6 runs (4 atoms, 3,146 k-points, spin-polarised, 1 step): 9 to 37 s each on 16 vCPUs, summing to 2.1 min."]}}